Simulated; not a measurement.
{"formula": "LaYAu2Ge2", "space_group": "P3m1", "property": "orbital make-up of the electronic states", "method": {"name": "r²SCAN, with Löwdin's projections of the states", "program": "our DFT code", "known_error": "In our tests on 61 crystals, our DFT code and VASP agreed within 0.05 eV on a centre and 1 point on a share nine times in ten, but another choice of orbitals often changes a share by 10 to 60% of itself, and typically moves a centre by 0.1 eV, or by 0.3 for an early metal's d and 0.7 for a metal's p."}, "notes": ["Our DFT code projects the states on free atoms' orbitals, made orthogonal by Löwdin's method, and our own script averages over energy, so counts and shares are approximate.", "A shell's centre is the mean energy of the middle 80% of its filled states, over all its element's atoms, and its marks are the means around their 10% and 90% points. Its count includes its share of the bonds, so a formally empty shell has one too.", "Energies are from the Fermi level, and states are counted down to −12 eV, or −17 for La 5d, Y 4d, Ge 4s and Ge 4p. A shell may have gaps between its marks, so its centre is a mean and needn't be a level. Weight in a distant band can pull a mark far out, and the centre too.", "Densities of states are of both spins, and are converged to about 5%, except beside narrow peaks and in dips. Those at the Fermi level are averaged over about 0.1 eV, so beside a steep edge they take in its tail.", "The rest of the states lies in shells that aren't named, such as most elements' outer s, or in no orbital, as between the atoms. Most metals' empty p shells aren't projected on, so their neighbours' counts and shares take in part of that weight.", "The d shells of La and Y are wide enough to take in part of the neighbours' states, so their weight in the filled states and at the Fermi level can be too high.", "The f shell of La is empty in the free atom, so its count is mixed in from other states, and its weight in the filled states and at the Fermi level depends much on the projection.", "These states are calculated without spin–orbit coupling, which would split Au 5d."], "values": {"filled_shells": {"La 5d": {"electrons_per_atom": 2.1, "centre_eV": -3.07, "lower_mark_eV": -7.9, "upper_mark_eV": -1.0}, "La 4f": {"electrons_per_atom": 0.2, "centre_eV": -2.24, "lower_mark_eV": -6.0, "upper_mark_eV": -0.7}, "Y 4d": {"electrons_per_atom": 2.0, "centre_eV": -3.4, "lower_mark_eV": -8.1, "upper_mark_eV": -1.1}, "Au 5d": {"electrons_per_atom": 9.5, "centre_eV": -5.64, "lower_mark_eV": -6.5, "upper_mark_eV": -4.4}, "Ge 4s": {"electrons_per_atom": 1.4, "centre_eV": -9.15, "lower_mark_eV": -10.4, "upper_mark_eV": -4.0}, "Ge 4p": {"electrons_per_atom": 3.2, "centre_eV": -3.1, "lower_mark_eV": -6.4, "upper_mark_eV": -1.2}}, "states_at_the_fermi_level_per_eV_per_atom": 0.16, "mean_states_per_eV_per_atom_in_ranges_from_the_fermi_level": {"−1.5 to 0 eV": 0.33, "−0.3 to 0 eV": 0.062, "0 to 0.3 eV": 0.74, "0 to 1.5 eV": 0.67}, "shares_at_the_fermi_level_percent": {"Y 4d": 32, "La 5d": 29, "Ge 4p": 14, "Au 5d": 5, "La 4f": 4, "Ge 4s": 1, "the rest": 16}, "states_at_the_fermi_level_per_eV_per_atom_of_its_element": {"La 5d": 0.28, "La 4f": 0.036, "Y 4d": 0.31, "Au 5d": 0.022, "Ge 4s": 0.005, "Ge 4p": 0.067}}, "structure": {"cell": {"a": 4.455, "c": 7.815}, "sites": [["La", "1a", 0, 0, 0], ["Y", "1a", 0, 0, 0.4945], ["Au", "1b", "1/3", "2/3", 0.2924], ["Au", "1c", "2/3", "1/3", 0.7404], ["Ge", "1b", "1/3", "2/3", 0.7064], ["Ge", "1c", "2/3", "1/3", 0.2253]], "relaxed_in": "r²SCAN", "starting_structure": "a calculated one from the Open Quantum Materials Database"}, "ground_state": {"method": "r²SCAN", "program": "our DFT code", "energy_above_hull_meV_per_atom": 0, "magnetic_order": "none"}, "notes_on_the_results": {"notes": ["Within 1.5 eV of the Fermi level the density of states, per eV and atom and averaged over about 0.1 eV, is highest (1.52) at the upper end of that range. Within 1.5 eV of the Fermi level it is lowest (0.053) at −0.20 eV."]}, "run_times": {"this_property": ["Our DFT code, r²SCAN single point with density of states (6 atoms, 405 k-points, 2,601-point k-mesh for the density of states): 20 s on 16 vCPUs (AMD EPYC)."]}}